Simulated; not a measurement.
{"formula": "CaLu2O4", "space_group": "Fd-3m", "property": "elastic stiffness", "method": {"name": "r²SCAN, from the stresses under strains of about 1% with the atoms relaxed, at 0 K", "program": "dft", "known_error": "In our tests of r²SCAN on semiconductors and insulators without moments, the bulk modulus was typically 6% from the measured one (167 crystals), and the shear modulus 4%, mostly too high (57)."}, "notes": ["The constants are the independent ones, in Voigt's notation.", "The first three moduli are a polycrystal's, as Hill's means of Reuss's and Voigt's bounds, and they give the sound speeds and the Debye temperature. The hydrostatic bulk modulus is a single crystal's, in the limit of zero pressure. The minimum conductivity is Cahill's estimate of what vibrations alone would carry in the same solid fully disordered, at high temperature, and isn't the crystal's.", "An elastically stable crystal can still have unstable vibrations.", "The remaining notes are on the crystal's structure and ground state.", "The gap in r²SCAN is typically 20 to 30% too narrow, by our tests."], "structure": {"origin_choice": 2, "cell": {"a": 9.426}, "sites": [["Ca", "8a", 0.125, 0.125, 0.125], ["Lu", "16d", 0.5, 0.5, 0.5], ["O", "32e", 0.2638, 0.2638, 0.2638]], "relaxed_in": "r²SCAN", "starting_structure": "a calculated one from the Open Quantum Materials Database"}, "values": {"bulk_modulus_GPa": 130, "shear_modulus_GPa": 51.7, "young_modulus_GPa": 137, "poisson_ratio": 0.32, "elastically_stable": true, "elastic_constants_GPa": {"C11": 176, "C12": 107, "C44": 67.9}, "density_g_per_cm3": 7.2, "hydrostatic_bulk_modulus_GPa": 130, "bulk_modulus_bounds_GPa": [130, 130], "shear_modulus_bounds_GPa": [48.9, 54.5], "universal_anisotropy_index": 0.57, "bulk_over_shear_modulus": 2.51, "young_moduli_along_x_y_z_GPa": [94.8, 94.8, 94.8], "linear_compressibilities_along_x_y_z_per_TPa": [2.57, 2.57, 2.57], "longitudinal_sound_speed_km_per_s": 5.26, "transverse_sound_speed_km_per_s": 2.68, "mean_sound_speed_km_per_s": 3.0, "debye_temperature_K": 363, "minimum_lattice_thermal_conductivity_W_per_m_K": 0.97}, "measured": ["Measured on CaLu2O4 (CaFe2O4 type, Pnma): density 8.09 g/cm³ (single crystal, X-ray diffraction)."], "ground_state": {"method": "r²SCAN", "program": "dft", "energy_above_hull_meV_per_atom": 36, "magnetic_order": "none"}, "run_times": {"this_property": ["r²SCAN relaxation in a fixed cell for the elastic constants, 2 runs (14 atoms, 5×5×5 k-mesh, 3 steps): 10 to 13 s each on 16 vCPUs (AMD EPYC).", "r²SCAN relaxation in a fixed cell for the elastic constants (14 atoms, 5×5×5 k-mesh, 1 step): 8 s on 4 vCPUs (AMD EPYC).", "Together these used 6.7 vCPU-minutes."]}}